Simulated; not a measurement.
{"formula": "Cs2SbF8", "space_group": "C2/m", "property": "refractive index and optical absorption", "method": {"name": "r²SCAN by independent particles, moved to HSE06's gap, without excitons, local fields, phonons or spin–orbit coupling", "program": "dft", "known_error": "We have no test on magnets, and in our tests on 54 other crystals with direct gaps over 1.2 eV, it missed the refractive index measured below the gap by 3% on average."}, "notes": ["In a magnet one shift for all transitions is crude, and those within an ion's own shell, which colour many such crystals, are missing. If p, d or f levels of Sb form a band edge, spin–orbit coupling mixes them, which can brighten a weak or forbidden transition, though not one that parity forbids, and can shrink the spread between polarisations.", "The onsets share the error of HSE06's gap. We have no test on such magnets, and in our tests on 44 magnetic insulators of 3d metals HSE06 missed the measured gap by 0.7 eV on average.", "Coordinates of k are in the reciprocal axes of the conventional cell.", "The remaining notes are on the crystal's structure and ground state.", "Where the moments lie on non-metals, the gap in r²SCAN can be far narrower than a hybrid functional's.", "r²SCAN can choose the wrong magnetic order, or give one to a crystal that really has none."], "caution": "The crystal's structure or ground state is in some doubt; see the notes after the results.", "structure": {"cell": {"a": 12.266, "b": 8.682, "c": 5.252, "beta": 112.59}, "sites": [["Cs", "4i", 0.3258, 0, 0.7088], ["Sb", "2a", 0, 0, 0], ["F", "4i", 0.0921, 0, 0.7833], ["F", "4i", 0.4388, 0, 0.3109], ["F", "8j", 0.1012, 0.1538, 0.2277]], "relaxed_in": "r²SCAN", "starting_structure": "a calculated one from the Alexandria database"}, "values": {"refractive_index_at_long_wavelengths": 1.4, "electronic_permittivity": 1.95, "refractive_index_at_589_nm": 1.41, "refractive_index_at_589_nm_by_polarisation": {"along b": 1.36, "at 20° from a": 1.37, "at 42° from c": 1.49}, "birefringence_at_long_wavelengths": 0.111, "birefringence_at_589_nm": 0.131, "abbe_number": 43, "onset_of_direct_absorption_at_1_per_μm_eV": 4.5, "onset_above_band_gap_eV": 0.12, "onset_of_direct_absorption_at_10_per_μm_eV": 5.07, "direct_absorption_at_589_nm_per_μm": 0, "efficiency_of_an_ideal_solar_cell_0.5_μm_thick_by_direct_absorption_percent": 0.0}, "ground_state": {"method": "r²SCAN", "program": "dft", "energy_above_hull_meV_per_atom": 44, "magnetic_order": "ferromagnetic", "kind_of_order_is_decided_in_this_method": false}, "notes_on_the_results": {"notes": ["Every transition is moved up by 1.95 eV, which makes the least direct gap 4.38 eV, as in HSE06. That is also its band gap.", "The transition across r²SCAN's least direct gap, at the zone-boundary point k = (1, 0, 0), is forbidden or nearly so: its Kane energy 2|p|²/m is under 0.01 eV. The first transition at that point whose mean Kane energy is 1 eV or more lies 0.99 eV higher.", "Some polarisation reaches 1 per μm at 4.49 eV, and each has done so by 8.95 eV. But they don't all reach it at once until 9.35 eV.", "Up to 11 eV, the mean ε₂, smoothed by 0.1 eV, has peaks of 0.17 at 4.6 eV, 2.9 at 5.4 eV and 1.4 at 9.7 eV.", "The remaining notes are on the crystal's structure and ground state.", "The magnetic order is undecided, since the lowest states are too close to rank with confidence."]}, "run_times": {"this_property": ["HSE06 single point with band energies (11 atoms, 36 k-points, bands at 6 k-points, spin-polarised): 40 s on 16 vCPUs (Intel Xeon).", "r²SCAN single point with independent-particle optics (11 atoms, 192 k-points, 96-point k-mesh for the optics, 94 bands, k·p interpolation between the k-points, spin-polarised): 58 s on 16 vCPUs (Intel Xeon).", "r²SCAN single point with independent-particle optics (11 atoms, 192 k-points, 1 k-point for the optics, 20 empty bands, spin-polarised): 26 s on 16 vCPUs (Intel Xeon).", "Together these used 33 vCPU-minutes."]}}